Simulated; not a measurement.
{"formula": "BaGd2Te4", "space_group": "Pnma", "property": "effective masses", "method": {"name": "r²SCAN+rVV10 without spin–orbit coupling or phonons, as the bare bands' conductivity masses, averaged over each edge's carriers at 300 K", "program": "The DFT code and BoltzTraP2 26.3.1", "known_error": "We have no test on magnets, whose masses depend strongly on the functional."}, "notes": ["A carrier's mass is the harmonic mean over directions.", "The distance to the next band is the least at one k-point, among the states within 0.1 eV of the edge.", "Spin–orbit coupling on its heavy atoms can change the masses markedly.", "The moments are held in their order, which a real crystal may have lost at 300 K. Another order, even of nearly the same energy, can halve or double a heavy mass.", "The remaining notes are on the crystal's structure and ground state.", "Without spin–orbit coupling, a narrow gap in r²SCAN+rVV10 of a compound of Sb, Te, Hg or Tl can be too wide as well as too narrow.", "With spin–orbit coupling a gap in r²SCAN+rVV10 is usually too narrow, so it needn't be nearer the real one than the gap without.", "r²SCAN+rVV10 can choose the wrong magnetic order, or give one to a crystal that really has none."], "caution": "The crystal's structure or ground state is in some doubt; see the notes after the results.", "values": {"electron_mass_mₑ": 0.49, "electron_masses_by_direction_mₑ": {"along b": 0.25, "along c": 0.71, "along a": 1.3}, "electron_density_of_states_mass_mₑ": 0.58, "effective_density_of_conduction_states_at_300_K_per_cm3": 1.1e+19, "conduction_bottom_at": "Γ", "distance_to_the_next_conduction_band_of_its_spin_eV": 0.18, "hole_mass_mₑ": 0.62, "hole_masses_by_direction_mₑ": {"along a": 0.3, "along c": 1.1, "along b": 1.7}, "hole_density_of_states_mass_mₑ": 0.97, "effective_density_of_valence_states_at_300_K_per_cm3": 2.4e+19, "valence_top_at": "Γ", "distance_to_the_next_valence_band_of_its_spin_eV": 0.07}, "structure": {"cell": {"a": 13.74, "b": 4.492, "c": 16.298}, "sites": [["Ba", "4c", 0.2396, 0.25, 0.1683], ["Gd", "4c", 0.0616, 0.25, 0.3908], ["Gd", "4c", 0.081, 0.25, 0.9031], ["Te", "4c", 0.0901, 0.25, 0.5777], ["Te", "4c", 0.2944, 0.25, 0.8355], ["Te", "4c", 0.3708, 0.25, 0.5288], ["Te", "4c", 0.4742, 0.25, 0.2838]], "relaxed_in": "r²SCAN+rVV10", "starting_structure": "a measured one from the Crystallography Open Database"}, "ground_state": {"method": "r²SCAN+rVV10", "program": "dft", "energy_above_hull_meV_per_atom": 0, "magnetic_order": "antiferromagnetic", "kind_of_order_is_decided_in_this_method": false}, "notes_on_the_results": {"notes": ["The remaining notes are on the crystal's structure and ground state.", "The magnetic order is undecided, since the lowest states are too close to rank with confidence.", "The gap depends on the order: in r²SCAN+rVV10 and on the same k-points, another state, with a net moment of 3.5 μB per formula unit, has a gap that is 0.06 eV narrower.", "The ground state's band edges weren't searched for again with spin–orbit coupling, so its gap with that may be too wide."]}, "run_times": {"this_property": ["r²SCAN+rVV10 single point with band energies, 7 runs (28 atoms, 60 k-points, spin-polarised): from 79 s (bands at 1 k-point) to 18 min (bands at 320 k-points) on 16 vCPUs (AMD EPYC), summing to 57 min.", "BoltzTraP2, band interpolation and Boltzmann transport (28 atoms, 20 bands, 381 irreducible k-points): 16 s on 4 vCPUs (AMD EPYC).", "Together these used 15 vCPU-hours."]}}